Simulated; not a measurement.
{"formula": "TaAu4Zn5", "space_group": "P4/mmm", "property": "orbital make-up of the electronic states", "method": {"name": "r²SCAN, with Löwdin's projections of the states", "program": "our DFT code", "known_error": "In our tests on 61 crystals, our DFT code and VASP agreed within 0.05 eV on a centre and 1 point on a share nine times in ten, but another choice of orbitals often changes a share by 10 to 60% of itself, and typically moves a centre by 0.1 eV, or by 0.3 for an early metal's d and 0.7 for a metal's p."}, "notes": ["Our DFT code projects the states on free atoms' orbitals, made orthogonal by Löwdin's method, and our own script averages over energy, so counts and shares are approximate.", "A shell's centre is the mean energy of the middle 80% of its filled states, over all its element's atoms, and its marks are the means around their 10% and 90% points. Its count includes its share of the bonds, so a formally empty shell has one too.", "In our tests against measurement (in arXiv:1505.05245 and arXiv:2007.11150), r²SCAN put the d states of Zn and Cd 1.6 to 3.2 eV too high.", "Energies are from the Fermi level, and states are counted down to −12 eV, or −17 for Ta 5d and Zn 3d. A shell may have gaps between its marks, so its centre is a mean and needn't be a level. Weight in a distant band can pull a mark far out, and the centre too.", "Densities of states are of both spins, and are converged to about 5%, except beside narrow peaks and in dips. Those at the Fermi level are averaged over about 0.1 eV, so beside a steep edge they take in its tail.", "These states are calculated without spin–orbit coupling, which would split Au 5d and Ta 5d."], "caution": "Some of these results are doubtful; see the notes after them.", "values": {"filled_shells": {"Ta 5d": {"electrons_per_atom": 4.5, "centre_eV": -2.12, "lower_mark_eV": -5.4, "upper_mark_eV": -0.5}, "Au 5d": {"electrons_per_atom": 9.8, "centre_eV": -5.16, "lower_mark_eV": -7.3, "upper_mark_eV": -3.7}, "Zn 3d": {"electrons_per_atom": 10.0, "centre_eV": -7.8, "lower_mark_eV": -8.3, "upper_mark_eV": -6.8}}, "states_at_the_fermi_level_per_eV_per_atom": 0.28, "mean_states_per_eV_per_atom_in_ranges_from_the_fermi_level": {"−1.5 to 0 eV": 0.37, "−0.3 to 0 eV": 0.29, "0 to 0.3 eV": 0.3, "0 to 1.5 eV": 0.26}, "shares_at_the_fermi_level_percent": {"Ta 5d": 27, "Au 5d": 9, "Zn 3d": 1, "the rest": 63}, "states_at_the_fermi_level_per_eV_per_atom_of_its_element": {"Ta 5d": 0.77, "Au 5d": 0.062, "Zn 3d": 0.007}}, "structure": {"cell": {"a": 2.935, "c": 18.16}, "sites": [["Ta", "1a", 0, 0, 0], ["Au", "2g", 0, 0, 0.2032], ["Au", "2g", 0, 0, 0.401], ["Zn", "1d", 0.5, 0.5, 0.5], ["Zn", "2h", 0.5, 0.5, 0.1046], ["Zn", "2h", 0.5, 0.5, 0.3015]], "relaxed_in": "r²SCAN", "starting_structure": "a calculated one from the Alexandria database"}, "ground_state": {"method": "r²SCAN", "program": "our DFT code", "energy_above_hull_meV_per_atom": 46, "magnetic_order": "none"}, "notes_on_the_results": {"notes": ["Within 1.5 eV of the Fermi level the density of states, per eV and atom and averaged over about 0.1 eV, is highest (0.44) at the lower end of that range. Within 1.5 eV of the Fermi level it is lowest (0.20) at +0.70 eV.", "The rest of the states lies in shells that aren't named, such as most elements' outer s, or in no orbital, as between the atoms. At the Fermi level it is so large that the named shells are a poor description. Most metals' empty p shells aren't projected on, so their neighbours' counts and shares take in part of that weight."]}, "run_times": {"this_property": ["Our DFT code, r²SCAN single point with density of states (10 atoms, 432 k-points, 1,936-point k-mesh for the density of states): 19 s on 16 vCPUs (AMD EPYC)."]}}